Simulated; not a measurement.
{"formula": "CoAl", "space_group": "Pm-3m", "property": "Bader charges", "method": {"name": "r²SCAN, with Bader's analysis of the density", "program": "our DFT code", "known_error": "In our tests on over 100 crystals, our DFT code's and VASP's mean charges of an element differed by 0.01 e in the median, and by about 0.3 e at most, in perchlorates, where our DFT code's match a calculation with all the electrons."}, "notes": ["A Bader charge is not an oxidation state: in a salt it's usually smaller, and in an alloy it also counts how the atoms share the space.", "Our own script averages the atoms' charges, and gives any maximum of the density on a bond between two like atoms of a non-metal or metalloid to those atoms.", "Electrons between the atoms, as in an electride, count as an atom's unless the density has a maximum there.", "The remaining notes are on the crystal's structure and ground state.", "r²SCAN can give a metal moments that are too large, or that the real one lacks, and can choose the wrong order."], "caution": "The crystal's structure or ground state is in some doubt; see the notes after the results.", "structure": {"cell": {"a": 2.834}, "sites": [["Co", "1a", 0, 0, 0], ["Al", "1b", 0.5, 0.5, 0.5]], "relaxed_in": "r²SCAN", "starting_structure": "a calculated one from the Materials Project"}, "values": {"mean_charges_e": {"Co": -2.03, "Al": 2.03}, "mean_basin_volumes_Å3": {"Co": 17.8, "Al": 4.9}}, "ground_state": {"method": "r²SCAN", "program": "our DFT code", "energy_above_hull_meV_per_atom": 0, "magnetic_order": "antiferromagnetic"}, "notes_on_the_results": {"notes": ["The remaining notes are on the crystal's structure and ground state.", "In its magnetic order, a distortion strains the crystal by up to 1.7%, which is averaged out in the structure that is given."]}, "run_times": {"this_property": ["Our DFT code, r²SCAN single point with Bader charges (4 atoms, 5,488 k-points, spin-polarised): 25 s on 4 vCPUs (AMD EPYC)."]}}